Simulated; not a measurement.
{"formula": "Ti4NbFe5", "space_group": "P4/mmm", "property": "altermagnetism and spin splitting", "method": {"name": "r²SCAN", "program": "dft", "known_error": "Its classing of a given order agreed with a second analysis for all 137 antiferromagnets in our tests, so it is as sure as the calculated order and structure."}, "notes": ["The remaining notes are on the crystal's structure and ground state.", "r²SCAN puts the magnetic metals Cr, Fe and Co too low in energy beside many of their compounds, so one that has been made can seem unstable, most of all where that element is among its competing phases.", "r²SCAN can give a metal moments that are too large, or that the real one lacks, and can choose the wrong order."], "caution": "The crystal's structure or ground state is in some doubt; see the notes after the results.", "structure": {"cell": {"a": 2.954, "c": 15.028}, "sites": [["Ti", "2g", 0, 0, 0.2059], ["Ti", "2g", 0, 0, 0.402], ["Nb", "1a", 0, 0, 0], ["Fe", "1d", 0.5, 0.5, 0.5], ["Fe", "2h", 0.5, 0.5, 0.107], ["Fe", "2h", 0.5, 0.5, 0.3048]], "relaxed_in": "r²SCAN", "starting_structure": "a calculated one from the Alexandria database"}, "values": {"is_altermagnet": false, "largest_spin_moment_within_a_sphere_μB": 1.4}, "ground_state": {"method": "r²SCAN", "program": "dft", "energy_above_hull_meV_per_atom": 50, "magnetic_order": "antiferromagnetic"}, "notes_on_the_results": {"notes": ["In the calculated order, spins are opposed in half of the Fe2–Fe2 pairs at 2.95 Å and in none at 3.22 Å. An element's sites are numbered as they come in the structure. The real crystal's pattern can be another.", "It isn't an altermagnet, since a translation takes one spin's atoms to the other's, which makes the two spins' bands the same at every k-point. None of the orders that were searched is one.", "The remaining notes are on the crystal's structure and ground state.", "In its magnetic order, a distortion strains the crystal by up to 0.2%, which is averaged out in the structure that is given."]}}